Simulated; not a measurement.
{"formula": "Sr3Fe2O5", "space_group": "Immm", "property": "electronic permittivity and Born charges", "method": {"name": "HSE06 perturbation theory, with the ions held, on the structure from r²SCAN+U (U = 2.5 eV on Fe), in its magnetic order and averaged over that order's domains", "program": "dft", "known_error": "In our tests of HSE06 on 15 magnetic insulators, beside four in which it gave no value or didn't finish, the electronic permittivity was typically 6% from the measured one, and no crystal's mean error was much over 10%, except in two compounds of Eu, whose values were 20 and 51% too high."}, "notes": ["The indices and the reflectance, at normal incidence, hold well below the gap and above the vibrations, and the polarisability is by Clausius and Mossotti's relation. A single permittivity is a mean over directions, and the single index and the reflectance follow from the mean electronic permittivity. The principal indices are listed lowest first, and the birefringence is their spread.", "Tensors have x along a and y in the plane of a and b, and a Born tensor is that of the atom at its site's listed position, with a row for each direction of the field. An element's sites are numbered in the structure's order.", "The structure's stability wasn't tested in HSE06.", "The remaining notes are on the crystal's structure and ground state.", "In our tests on oxides, the gap in r²SCAN with a U missed measured ones by 0.5 eV on average, and was about as often too wide as too narrow.", "r²SCAN+U can choose the wrong magnetic order, or give one to a crystal that really has none."], "caution": "Some of these results are doubtful; see the notes after them.", "structure": {"cell": {"a": 3.502, "b": 3.971, "c": 20.945}, "sites": [["Sr", "2a", 0, 0, 0], ["Sr", "4i", 0, 0, 0.1878], ["Fe", "4i", 0, 0, 0.4036], ["O", "2c", 0.5, 0.5, 0], ["O", "4i", 0, 0, 0.3073], ["O", "4j", 0.5, 0, 0.0955]], "relaxed_in": "r²SCAN+U (U = 2.5 eV on Fe)", "starting_structure": "a calculated one from the Materials Project"}, "values": {"electronic_permittivity": 4.39, "refractive_index": 2.09, "principal_refractive_indices": [2.014, 2.035, 2.227], "birefringence": 0.213, "reflectance_below_the_gap": 0.125, "electronic_polarisability_Å3_per_formula_unit": 18.4, "electronic_permittivity_tensor": [[4.96, 0, 0], [0, 4.14, 0], [0, 0, 4.05]], "born_charges_e": [{"site": "Sr1", "mean": 2.48, "tensor": [[2.97, 0, 0], [0, 2.3, 0], [0, 0, 2.16]]}, {"site": "Sr2", "mean": 2.49, "tensor": [[2.57, 0, 0], [0, 2.33, 0], [0, 0, 2.56]]}, {"site": "Fe", "mean": 2.02, "tensor": [[0.21, 0, 0], [0, 3.03, 0], [0, 0, 2.81]]}, {"site": "O1", "mean": -2.24, "tensor": [[-1.62, 0, 0], [0, -2.11, 0], [0, 0, -2.98]]}, {"site": "O2", "mean": -2.35, "tensor": [[-1.89, 0, 0], [0, -2.21, 0], [0, 0, -2.96]]}, {"site": "O3", "mean": -2.27, "tensor": [[-1.57, 0, 0], [0, -3.24, 0], [0, 0, -1.99]]}]}, "ground_state": {"method": "r²SCAN+U", "program": "dft", "energy_above_hull_meV_per_atom": 15, "magnetic_order": "antiferromagnetic"}, "notes_on_the_results": {"notes": ["The field's k-mesh was a little too coarse. So HSE06's response is corrected by half of the change that PBEsol+U shows from that mesh to a converged one, since HSE06's electronic permittivity changed by about that share in our tests. Uncorrected, the mean electronic permittivity is 4.34.", "Where the gap without exact exchange is narrow or closed, as it is here, HSE06's electronic permittivity can be far off.", "The remaining notes are on the crystal's structure and ground state.", "The lowest calculated mixture of competing phases rests on the fitted energy of Fe, with which that metal's compounds are usually off by 0.1 eV for each of its atoms, and seldom by over 0.3. Alloys and other metal-rich compounds of Fe are left out in r²SCAN+U, and one of them might lower the mixture."]}, "run_times": {"this_property": ["HSE06 single point (20 atoms, 24 k-points, spin-polarised): 3.0 min on 16 vCPUs (AMD EPYC).", "HSE06 DFPT permittivity and Born charges with their ground state (20 atoms, 24 k-points, spin-polarised): 22 min on 32 vCPUs (AMD EPYC).", "PBEsol+U single point, 4 runs (20 atoms, spin-polarised): from 8 s (20 k-points, light settings) to 21 s (40 k-points) on 4 vCPUs, summing to 52 s.", "PBEsol+U single point (20 atoms, 162 k-points, spin-polarised): 13 s on 16 vCPUs (AMD EPYC).", "PBEsol+U search for the lowest filling of the orbitals, 2 runs (20 atoms, 10 k-points, spin-polarised, light settings): 5 to 7 s each on 4 vCPUs.", "PBEsol+U single point with band energies (20 atoms, 162 k-points, bands at 92 k-points, spin-polarised): 4 s on one H100 GPU.", "PBEsol+U single point with band energies (20 atoms, 162 k-points, bands at 70 k-points, spin-polarised): 40 s on 4 vCPUs (AMD EPYC 9R45).", "PBEsol+U single point with band energies (20 atoms, 162 k-points, bands at 34 k-points, spin-polarised): 13 s on 16 vCPUs (AMD EPYC).", "PBEsol+U DFPT permittivity and Born charges with their ground state (20 atoms, 24 k-points, spin-polarised): 2.3 min on 16 vCPUs (Intel Xeon).", "PBEsol+U DFPT permittivity and Born charges with their ground state (20 atoms, 108 k-points, 960-point k-mesh for the field's response in a reduced basis, spin-polarised): 7.8 min on 32 vCPUs (AMD EPYC).", "Together these used 17 vCPU-hours and 4 s of an H100."]}}